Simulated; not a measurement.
{"formula": "AuI", "space_group": "P4_2/ncm", "property": "relaxed structure and ground state", "method": {"name": "BEEF-vdW", "program": "VASP 6.6.1", "in_general": "The crystal is relaxed with density functional theory in VASP, a plane-wave PAW code, using BEEF-vdW, a nonlocal van der Waals functional that was trained on molecules, solids and surfaces, with spin. DFT starts from a learned potential's guess (PET-MAD or PET-OMat) where that lies near the starting structure, and from the starting structure too where the guess goes far. A few collinear magnetic orders are tried wherever a moment survives, and the relaxation keeps the starting symmetry unless such an order lowers it. All this is at 0 K, for perfectly ordered crystals, without zero-point energy, spin–orbit coupling or a Hubbard U. VASP gives the energies, forces and stresses, and our own optimiser moves the atoms and the cell, with the stress corrected for the finite cutoff.", "caveats": ["Spin–orbit coupling, which is left out, may narrow this gap. In our tests on 207 iodides, pooled over methods from PBE and r²SCAN to hybrids and G₀W₀, it took 0.2 eV off the gap in the median, and up to 0.5."]}, "structure": {"origin_choice": 2, "cell": {"a": 5.114, "c": 12.883}, "sites": [["Au", "4c", 0, 0, 0.5], ["I", "4e", 0.25, 0.25, 0.1476]], "relaxed_in": "BEEF-vdW", "starting_structure": "a measured one from the Crystallography Open Database", "before_relaxation": {"space_group": "P4_2/ncm", "origin_choice": 2, "cell": {"a": 4.35, "c": 13.73}, "sites": [["Au", "4c", 0, 0, 0.5], ["I", "4e", 0.25, 0.25, 0.153]]}}, "values": {"volume_Å3_per_atom": 42.12, "density_g_per_cm3": 6.38, "formation_energy_eV_per_atom": -0.118, "band_gap_eV": 2.56, "least_direct_gap_eV": 2.56, "magnetic_order": "none"}, "measured": ["Measured at an unlisted temperature: a = 4.350 Å and c = 13.730 Å (Wyckoff, Crystal Structures, volume 1, 1963; COD 9008986). The relaxed volume is 29.7% larger. In the measured cell, the relaxed fractional coordinates put every atom within 0.08 Å of its measured place. One Au atom's 4 nearest Au in the measured crystal lie at a mean of 3.08 Å, and in the relaxed one the same atoms lie at a mean of 3.62 Å. Either the calculation or the measurement may be at fault, since published coordinates are often much less sure than the cell."], "notes_on_the_results": {"notes": ["Relaxed AuI: space group P4_2/ncm, 8 atoms in the primitive cell, 42.12 Å³ per atom, 6.38 g/cm³", "Neighbours: Au has 2 I at 2.62 Å (180° apart). I has 2 Au at 2.62 Å (87° apart). The shortest Au–Au distance is 3.62 Å.", "The strongest bonds, judged by their lengths, form chains, and the shortest contact between those is Au–Au at 3.62 Å.", "DFT ends in this structure from a learned potential's guess, which lay near the starting structure.", "Formation energy: −0.118 eV per atom, from fcc Au (space group Fm-3m) and solid I₂ (space group Cmce).", "Magnetism: no moments survive from a start with parallel spins.", "Band gap (BEEF-vdW): 2.56 eV, direct, at Γ. Spin–orbit coupling, which is left out, may narrow this gap. In our tests on 207 iodides, pooled over methods from PBE and r²SCAN to hybrids and G₀W₀, it took 0.2 eV off the gap in the median, and up to 0.5."]}, "run_times": {"this_calculation": ["VASP, BEEF-vdW single point (8 atoms, 18 k-points, spin-polarised, light settings): 52 s on 16 vCPUs (AMD EPYC).", "The learned potential PET-OMat, finite-difference Hessian to precondition DFT's relaxation, 3 runs (8 atoms): 7 to 13 s each on 4 vCPUs, summing to 28 s.", "VASP, BEEF-vdW relaxation, 3 runs (8 atoms): from 4.5 min (18 k-points, 9 steps) to 6.3 min (16 k-points, 6 steps) on 16 vCPUs, summing to 17 min.", "VASP, BEEF-vdW single point with band energies (8 atoms, 32 k-points, bands at 29 k-points): 1.9 min on 16 vCPUs (AMD EPYC).", "Together these used 5.2 vCPU-hours."]}}